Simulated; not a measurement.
{"formula": "LaNi4Au", "space_group": "F-43m", "property": "electric field gradients and quadrupole couplings", "method": {"name": "r²SCAN", "program": "our DFT code", "known_error": "In our tests on 74 crystals, none a known magnet or with a U, 83 quadrupole couplings lay typically 10% from the measured ones, but small ones can be far off, and in four salts with nearly degenerate d orbitals Fe's Mössbauer splittings were mostly 1.6 to 3 times too large."}, "notes": ["The gradients are for atoms at rest. Vzz is the tensor's principal value of largest size. A coupling is the size of eQVzz/h, for the isotope's tabulated quadrupole moment Q (Stone, IAEA, INDC(NDS)-0833, 2021).", "Spin–orbit coupling is left out, which can move the gradients at and beside Au. In our tests it moved some heavy elements' by next to nothing, and Bi's in Bi₂Se₃ by over half.", "The gradient at Ni is less sure than the known error says. In our repeats of gradients over 0.3 × 10²¹ V/m² that passed our other checks, our DFT code's and VASP's sizes differed by over a quarter at 17 of 48 sites of Ni and 12 of 44 of Ir, against 4% of all others.", "The gradients are those of the magnetic state, whose order, uneven filling of the orbitals or slight distortion can give a site a gradient or an asymmetry that the structure's symmetry forbids. Where it makes a site's atoms differ, the largest is given. An NQR line leaves out the hyperfine field of that order, which would split it."], "caution": "The crystal's structure or ground state is in some doubt; see the notes after the results.", "structure": {"cell": {"a": 7.088}, "sites": [["La", "4a", 0, 0, 0], ["Ni", "16e", 0.6236, 0.6236, 0.6236], ["Au", "4c", 0.25, 0.25, 0.25]], "relaxed_in": "r²SCAN", "starting_structure": "a calculated one from the Alexandria database"}, "values": {"sites": {"La": {"Vzz_1e21_V_per_m2": 0.0}, "Ni": {"Vzz_1e21_V_per_m2": -0.82, "asymmetry": 0.0, "Vzz_axis": "along ⟨111⟩", "isotope": "61Ni", "quadrupole_coupling_size_MHz": 3.23, "highest_NQR_line_MHz": 1.61}, "Au": {"Vzz_1e21_V_per_m2": 0.0}}}, "ground_state": {"method": "r²SCAN", "program": "our DFT code", "energy_above_hull_meV_per_atom": 114, "magnetic_order": "ferromagnetic"}, "notes_on_the_results": {"notes": ["Among the atoms of Ni, Vzz lies along 4 different directions.", "By Löwdin's projections, Ni's d orbitals hold 8.86 electrons, and dxy + dx²−y² − (dxz + dyz)/2 − dz² is +0.16, with z along the axis of Vzz. These counts move charge from anions to cations, so they compare only between sites with like neighbours, and to about 0.03 electron. A positive imbalance makes Vzz more positive, but uneven p orbitals, which aren't counted, often outweigh it.", "The remaining notes are on the crystal's structure and ground state.", "Another structure of this formula, one built by analogy with a form of LaNi₄Cu, in space group P-6m2, lies 37 meV per atom below the crystal.", "DFT often gives a metal weak moments that the real one lacks, so this one's may not be real."]}, "run_times": {"this_property": ["Our DFT code, r²SCAN single point with electric field gradients, 2 runs (6 atoms, spin-polarised): 85 s (13×13×13 k-mesh) and 4.0 min (16×16×16 k-mesh) on 4 vCPUs (Intel Xeon).", "Our DFT code, r²SCAN single point (6 atoms, 1,024 k-points, spin-polarised): 44 s on 4 vCPUs (Intel Xeon).", "Together these used 25 vCPU-minutes."]}}